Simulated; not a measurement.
{"formula": "Ag2Sn3Se6", "space_group": "C2/m", "property": "plasma frequency and Fermi velocity", "method": {"name": "r²SCAN", "program": "The DFT code and BoltzTraP2 26.3.1", "known_error": "In our tests on 28 metals, its plasma frequencies missed the measured ones by 13% in the median and were mostly too high, most of all in the magnets Fe and FeSn, at 1.7 and 2.6 times the measured."}, "notes": ["BoltzTraP2 interpolated the bands from 654 irreducible k-points. The sums over the Fermi surface are at 300 K, without spin–orbit coupling. The plasma frequency is Drude's, unscreened. All electrons are taken to have one mean free path λ, which isn't calculated. Correlations that make electrons heavier are left out."], "structure": {"cell": {"a": 6.864, "b": 11.894, "c": 6.969, "beta": 109.4}, "sites": [["Ag", "4g", 0, 0.1657, 0], ["Sn", "2c", 0, 0, 0.5], ["Sn", "4h", 0, 0.3328, 0.5], ["Se", "4i", 0.246, 0, 0.2483], ["Se", "8j", 0.2476, 0.1688, 0.7469]], "relaxed_in": "r²SCAN", "starting_structure": "a calculated one from the Alexandria database"}, "values": {"plasma_frequency_eV": 3.51, "rms_fermi_velocity_1e5_m_per_s": 6.71, "resistivity_times_mean_free_path_1e-16_ohm_m2": 28.3, "lowest_plasma_frequency_eV": 3.11, "highest_plasma_frequency_eV": 3.95, "resistivity_times_mean_free_path_along_best_axis_1e-16_ohm_m2": 22.8, "resistivity_times_mean_free_path_along_worst_axis_1e-16_ohm_m2": 35.8}, "ground_state": {"method": "r²SCAN", "program": "dft", "energy_above_hull_meV_per_atom": 6, "magnetic_order": "none"}, "notes_on_the_results": {"notes": ["The plasma frequency is 3.95 eV at 8° from a, 3.44 along b and 3.11 at 8° from the normal to the ab plane, with a root mean square of 3.51. On their own k-mesh, these sums have 0.26 states per eV and atom at the Fermi level.", "The resistivity times λ is 22.8 × 10⁻¹⁶ Ω m² at 9° from a, 29.3 along b and 35.8 at 9° from the normal to the ab plane, with a harmonic mean of 28.3."]}, "run_times": {"this_property": ["r²SCAN single point with band energies, 5 runs (11 atoms, 192 k-points): from 16 s (bands at 94 k-points) to 40 s (bands at 654 k-points) on 16 vCPUs (AMD EPYC), summing to 2.4 min.", "BoltzTraP2, band interpolation and Boltzmann transport, 3 runs (11 atoms, 3 bands): from 4 s (94 irreducible k-points) to 5 s (654 irreducible k-points) on 4 vCPUs (AMD EPYC), summing to 13 s.", "Together these used 39 vCPU-minutes."]}}